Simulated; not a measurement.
{"series": "SiH2OCH(CH3)2* → CH3CH(CH3)O* + SiH2*, on the clean faces of conductors", "what_changes": "the face", "about": "These values are gathered from the members' own records, and the series may have further members that aren't given here. A pair of members is compared in the methods that have both. The methods disagree on it if two put it in opposite orders, each by more than any stated margin, and it's otherwise too close to tell if one is within that margin. Signs are counted likewise. A percentage is null where the mean size is within the margin. Agreement between methods doesn't show that they're right.", "quantities": [{"quantity": "the reaction's energy, in eV", "methods_and_checks": ["Plane-wave PAW DFT. rev-vdW-DF2 made the structures and vibrations, from starts that learned potentials proposed, and r²SCAN+rVV10, optB88-vdW and RPBE are single points on those structures. optB88-vdW is close kin to rev-vdW-DF2, so their agreement shows little, and RPBE has no dispersion, so it binds large fragments too weakly. A star marks what is adsorbed. Each fragment is alone in its cell on a clean face, where a film that grows is crowded and rough. Energies are electronic, with no zero-point energy unless they say so. Against 9 binding energies of H, O and small molecules on Ru, Rh and Ir, derived from measurements, the mean absolute error was 0.33 eV (29% of the mean size) in rev-vdW-DF2, 0.49 (43%) in r²SCAN+rVV10, 0.33 (29%) in optB88-vdW and 0.29 (25%) in RPBE. In rev-vdW-DF2, all of them were too strong. RPBE's error is mostly that of NH₃ and two alkanes, which it binds too weakly or not at all. In rev-vdW-DF2, 7 differences between them of over 0.2 eV (0.61 on average) were 25% off, and 100% had the right sign. So rev-vdW-DF2 missed our pass mark (0.2 eV and 25%, with differences under 50% off and 85% right in sign). Trends between faces are barely tested. No measured case had a halogen, a precursor or a large ligand, or was on Mo or a compound."], "members": [{"member": "C49-TiSi₂(021)", "rev-vdW-DF2": -0.42, "r²SCAN+rVV10": -0.57, "optB88-vdW": -0.35, "RPBE": -0.12}, {"member": "C54-TiSi₂(111)", "rev-vdW-DF2": 0.18, "r²SCAN+rVV10": 0.13, "optB88-vdW": 0.22, "RPBE": 0.28}, {"member": "C54-TiSi₂(131)", "rev-vdW-DF2": -0.35, "r²SCAN+rVV10": -0.32, "optB88-vdW": -0.35, "RPBE": -0.49}, {"member": "Ti₅Si₃(0001)", "note": "SiH2OCH(CH3)2* has no spin in r²SCAN+rVV10, which would make the slab a stronger magnet. Its energy includes rev-vdW-DF2's change with spin less the clean slab's, of -0.01 eV. SiH2OCH(CH3)2* had the program's warning on its electronic state: unconfirmed state. CH3CH(CH3)O* has no spin in r²SCAN+rVV10, which would make the slab a stronger magnet. Its energy includes rev-vdW-DF2's change with spin less the clean slab's, of -0.03 eV. CH3CH(CH3)O* had the program's warning on its electronic state: unconfirmed state. SiH2* has no spin in r²SCAN+rVV10, which would make the slab a stronger magnet. Its energy includes rev-vdW-DF2's change with spin less the clean slab's, of -0.01 eV. SiH2* had the program's warning on its electronic state: unconfirmed state.", "rev-vdW-DF2": -0.92, "r²SCAN+rVV10": -0.92, "optB88-vdW": -0.85, "RPBE": -0.47}], "agreement": {"margin": 0.05, "all methods but RPBE": {"on_each_member's_sign": {"agree": 4, "disagree": 0}, "on_each_pair's_order": {"agree": 5, "disagree": 0, "too_close_to_tell": 1}}, "all methods": {"on_each_member's_sign": {"agree": 4, "disagree": 0}, "on_each_pair's_order": {"agree": 4, "disagree": 1, "too_close_to_tell": 1}}, "r²SCAN+rVV10 against rev-vdW-DF2": {"on_each_member's_sign": {"agree": 4, "disagree": 0}, "on_each_pair's_order": {"agree": 6, "disagree": 0}, "mean_difference": -0.0425, "mean_absolute_difference_as_percent_of_the_mean_size": 12.3, "mean_absolute_difference_in_changes_between_members_as_percent_of_their_mean_size": 17.5}, "optB88-vdW against rev-vdW-DF2": {"on_each_member's_sign": {"agree": 4, "disagree": 0}, "on_each_pair's_order": {"agree": 5, "disagree": 0, "too_close_to_tell": 1}, "mean_difference": 0.045, "mean_absolute_difference_as_percent_of_the_mean_size": 9.6, "mean_absolute_difference_in_changes_between_members_as_percent_of_their_mean_size": 7.1}, "RPBE against rev-vdW-DF2": {"on_each_member's_sign": {"agree": 4, "disagree": 0}, "on_each_pair's_order": {"agree": 4, "disagree": 1, "too_close_to_tell": 1}, "mean_difference": 0.178, "mean_absolute_difference_as_percent_of_the_mean_size": 52.9, "mean_absolute_difference_in_changes_between_members_as_percent_of_their_mean_size": 58.5}}}, {"quantity": "the barrier, as the rise from the reactants to the highest of them, the top and the products, in eV", "methods_and_checks": ["Plane-wave PAW DFT. rev-vdW-DF2 made the structures and vibrations, from starts that learned potentials proposed, and r²SCAN+rVV10, optB88-vdW and RPBE are single points on those structures. optB88-vdW is close kin to rev-vdW-DF2, so their agreement shows little, and RPBE has no dispersion, so it binds large fragments too weakly. A star marks what is adsorbed. Each fragment is alone in its cell on a clean face, where a film that grows is crowded and rough. Energies are electronic, with no zero-point energy unless they say so. Against 15 barriers of small molecules on Ru, Rh, Ir and NiAl, derived from measurements (three are those of functionals that match molecular beams, one of them RPBE), the mean absolute error was 0.41 eV (46% of the mean size) in rev-vdW-DF2, 0.50 (55%) in r²SCAN+rVV10, 0.35 (39%) in optB88-vdW and 0.16 (18%) in RPBE. On average rev-vdW-DF2 put the 7 from the gas 0.56 eV (77%) too low, the 5 splittings on the surface 0.29 eV (31%) too low and the 3 recombinations 0.28 eV (22%) too high. In rev-vdW-DF2, 29 differences between them of over 0.2 eV (0.87 on average) were 58% off, and 86% had the right sign. So rev-vdW-DF2 missed our pass mark (0.2 eV and 25%, with differences under 50% off and 85% right in sign). RPBE met it. Trends between faces are barely tested. No measured case had a halogen, a precursor or a large ligand, or was on Mo or a silicide."], "members": [{"member": "C49-TiSi₂(021)", "rev-vdW-DF2": 0.24, "r²SCAN+rVV10": 0.3, "optB88-vdW": 0.35, "RPBE": 0.49}, {"member": "C54-TiSi₂(111)", "rev-vdW-DF2": 0.34, "r²SCAN+rVV10": 0.38, "optB88-vdW": 0.35, "RPBE": 0.28}, {"member": "C54-TiSi₂(131)", "rev-vdW-DF2": 0.21, "r²SCAN+rVV10": 0.27, "optB88-vdW": 0.22, "RPBE": 0.19}, {"member": "Ti₅Si₃(0001)", "note": "SiH2OCH(CH3)2* has no spin in r²SCAN+rVV10, which would make the slab a stronger magnet. Its energy includes rev-vdW-DF2's change with spin less the clean slab's, of -0.01 eV. SiH2OCH(CH3)2* had the program's warning on its electronic state: unconfirmed state. CH3CH(CH3)O* has no spin in r²SCAN+rVV10, which would make the slab a stronger magnet. Its energy includes rev-vdW-DF2's change with spin less the clean slab's, of -0.03 eV. CH3CH(CH3)O* had the program's warning on its electronic state: unconfirmed state. SiH2* has no spin in r²SCAN+rVV10, which would make the slab a stronger magnet. Its energy includes rev-vdW-DF2's change with spin less the clean slab's, of -0.01 eV. SiH2* had the program's warning on its electronic state: unconfirmed state. The top has no spin in r²SCAN+rVV10, which would make the slab a stronger magnet. Its energy includes rev-vdW-DF2's change with spin less the clean slab's, of -0.01 eV. The top had the program's warning on its electronic state: unconfirmed state. ", "rev-vdW-DF2": 0.47, "r²SCAN+rVV10": 0.6, "optB88-vdW": 0.49, "RPBE": 0.41}], "agreement": {"margin": 0.05, "all methods but RPBE": {"on_each_member's_sign": {"agree": 4, "disagree": 0}, "on_each_pair's_order": {"agree": 4, "disagree": 0, "too_close_to_tell": 2}}, "all methods": {"on_each_member's_sign": {"agree": 4, "disagree": 0}, "on_each_pair's_order": {"agree": 3, "disagree": 2, "too_close_to_tell": 1}}, "r²SCAN+rVV10 against rev-vdW-DF2": {"on_each_member's_sign": {"agree": 4, "disagree": 0}, "on_each_pair's_order": {"agree": 5, "disagree": 0, "too_close_to_tell": 1}, "mean_difference": 0.0725, "mean_absolute_difference_as_percent_of_the_mean_size": 23.0, "mean_absolute_difference_in_changes_between_members_as_percent_of_their_mean_size": 30.7}, "optB88-vdW against rev-vdW-DF2": {"on_each_member's_sign": {"agree": 4, "disagree": 0}, "on_each_pair's_order": {"agree": 4, "disagree": 0, "too_close_to_tell": 2}, "mean_difference": 0.0375, "mean_absolute_difference_as_percent_of_the_mean_size": 11.9, "mean_absolute_difference_in_changes_between_members_as_percent_of_their_mean_size": 35.2}, "RPBE against rev-vdW-DF2": {"on_each_member's_sign": {"agree": 4, "disagree": 0}, "on_each_pair's_order": {"agree": 3, "disagree": 2, "too_close_to_tell": 1}, "mean_difference": 0.0275, "mean_absolute_difference_as_percent_of_the_mean_size": 31.0, "mean_absolute_difference_in_changes_between_members_as_percent_of_their_mean_size": 110.2}}}]}